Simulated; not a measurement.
{"reaction": "CuCp2 → CuCp + Cp", "what": "Loss of Cp from bis(cyclopentadienyl)copper as a radical, in the gas", "ligands": {"Cp": "cyclopentadienyl"}, "about": "Each species is calculated as one uncharged molecule in vacuum, in its lowest form found, whatever its form in a real solid, liquid or vapour. Molecules are chosen to fill series, and some have never been made.", "series": ["Loss of Cp from MCp2 as a radical, in the gas", "Loss of X from CuX2 as a radical, in the gas"], "method": {"program": "Our DFT code, in Gaussian basis sets, with all electrons and scalar relativity (X2C).", "structures": "Shapes, conformers and spins were searched with the learned potential OrbMol-v2. The lowest few of each spin were then relaxed in PBE0-D3(BJ), which also gave the harmonic vibrations. That used x2c-TZVPPall on C and H, and the energies' basis on other atoms.", "energies": "Single points on those structures, each with a search for lower electronic states, in x2c-TZVPPall (quadruple zeta from K on) with added diffuse functions, and with no counterpoise correction. Open shells are unrestricted, and so is a singlet where that lowers it. Each species has the spin that is lowest in ωB97M-V, which is the main method. ωB97M(2) is a double hybrid. Its second-order term can fail badly for a partly filled d shell, above all in the first row.", "CCSD(T)": "On restricted Hartree–Fock orbitals, in x2c-TZVPPall, plus MP2's change on going to x2c-QZVPPall with added diffuse functions. Hf to Hg instead have cc-pwCVTZ-PP and cc-pwCVQZ-PP, with core potentials. The valence is correlated, with any shells just under it, and the rest is frozen. It isn't extrapolated to a complete basis.", "ωB97M-V in PySCF": "A repeat in a second code, PySCF, on the same structures, in def2-TZVPPD, which has core potentials beyond Kr and otherwise no relativity.", "thermal_terms": "An ideal gas at 1 bar, of rigid rotors with PBE0-D3(BJ)'s unscaled harmonic vibrations. The entropy of modes under about 100 cm⁻¹ is damped by Grimme's formula. Only one conformer counts, so entropies and free energies of floppy molecules are rough. All the methods share these terms, and the spin–orbit shift.", "charges_and_bond_orders": "Intrinsic charges and spin populations come from our DFT code's own form of intrinsic atomic orbitals, and bond orders are Wiberg–Mayer indices in similar orbitals.", "spin_orbit_coupling": "Only degenerate radicals' first-order lowering is counted, from their PBE0 orbitals, or for a free atom from our DFT code's built-in PBE atom."}, "check_against_measurements": "This reaction counts as unchecked, as the check had too few cases like it. On 30 measured transition metals' bond enthalpies (nearly all to F, Cl or methyl, and none of them to Zr or Hf), ωB97M-V is off by a mean of 18 kJ/mol (4.8%), and passes the marks that were set beforehand.", "check_of_the_search": "Of 139 random reactions that were searched again, with 2.5 times the effort and other random starts, 0 of 263 species and 2 of 32 saddles came out over 4 kJ/mol lower. The largest fall in a barrier was 41 kJ/mol (13%). The reaction enthalpies moved by a mean of 0.1 kJ/mol (0.04%). That leaves out 1 whose repeat hadn't ended.", "doubts": ["Some of these results are doubtful; see the notes after them."], "products_less_reactants": {"enthalpy_at_298_K_kJ_per_mol": {"ωB97M-V": 184.6, "PBE0-D3(BJ)": 205.8, "r²SCAN-D4": 240.2, "ωB97M(2)": 207.8, "CCSD(T)": 208.1, "ωB97M-V in PySCF": 171.4}, "its_parts_kJ_per_mol": {"ωB97M-V electronic energy": 196.2, "spin–orbit shift": 0.0, "PBE0-D3(BJ) zero-point energy": -12.5, "heating to 298 K": 1.0}, "ωB97M-V_Gibbs_energy_at_1_bar_kJ_per_mol": {"298 K": 138, "500 K": 104}, "D3(BJ)_dispersion's_part_of_PBE0's_value_kJ_per_mol": 16.4}, "the_broken_bond_in_PBE0-D3(BJ)": {"ligand": "Cp", "binds": "by 3 of its 5 possible donor atoms", "distances_Å": {"Cu–C": [2.054, 2.197, 2.2, 2.526, 2.528]}, "sum_of_those_bonds'_orders": 0.68, "ligand's_intrinsic_charge_e": -0.56, "ligand's_Bader_charge_e": -0.37, "electronic_energy_to_part_the_unrelaxed_fragments_kJ_per_mol": 245, "their_relaxation_afterwards_kJ_per_mol": {"the rest": -15, "the ligand": -11}}, "ceilings_on_the_rate": {"method": "A rough ceiling, as no path was searched: the equilibrium constant, times the rate at which the two products would rejoin if every collision of hard spheres 5 Å across did so, and at most kT/h. A barrier to rejoining, a change of spin or the need to line up makes the real rate lower, perhaps by powers of ten. It's the forward rate alone, in the high-pressure limit, so a small molecule at a reactor's pressure can be far slower, and a surface far faster. The rates aren't checked against measurements, and an error of 10 kJ/mol changes one 8-fold at 300 °C. The methods share their entropies, whose error can be tenfold too, and isn't in the spread.", "200 °C": {"log10_of_the_rate_per_s": {"PBE0-D3(BJ)": -4.5, "r²SCAN-D4": -8.3, "ωB97M(2)": -4.8, "CCSD(T)": -4.8}, "spread_across_methods_in_powers_of_ten": 6.1, "in_ωB97M-V": {"set_by": "the products' parting", "ΔH_kJ_per_mol": 183, "log10_of_the_prefactor_of_exp(−ΔH/RT)_per_s": 18.0}}, "300 °C": {"log10_of_the_rate_per_s": {"PBE0-D3(BJ)": -0.5, "r²SCAN-D4": -3.7, "ωB97M(2)": -0.7, "CCSD(T)": -0.7}, "spread_across_methods_in_powers_of_ten": 5.1, "in_ωB97M-V": {"set_by": "the products' parting", "ΔH_kJ_per_mol": 182, "log10_of_the_prefactor_of_exp(−ΔH/RT)_per_s": 18.0}}, "400 °C": {"log10_of_the_rate_per_s": {"PBE0-D3(BJ)": 2.3, "r²SCAN-D4": -0.4, "ωB97M(2)": 2.1, "CCSD(T)": 2.1}, "spread_across_methods_in_powers_of_ten": 4.3, "in_ωB97M-V": {"set_by": "the products' parting", "ΔH_kJ_per_mol": 181, "log10_of_the_prefactor_of_exp(−ΔH/RT)_per_s": 18.0}}}, "species": [{"species": "CuCp2", "name": "bis(cyclopentadienyl)copper", "formula": "C10H10Cu", "spin": "doublet", "⟨S²⟩_in_ωB97M-V": 0.757, "starts_relaxed": {"by the learned potential": 32, "by DFT, until clearly higher": 1}, "in_PBE0-D3(BJ)": {"bonds_to_the_centre": [{"ligand": "Cp", "count": 2, "binds": "by 3 of its 5 possible donor atoms", "distances_Å": {"Cu–C": [2.054, 2.197, 2.199, 2.524, 2.525]}, "sum_of_those_bonds'_orders": 0.68, "ligand's_intrinsic_charge_e": -0.56}], "angles_degrees": {"Cp–Cu–Cp": [180]}, "centre's_charge_e": {"intrinsic": 1.12, "Bader": 0.74}, "centre's_intrinsic_spin_population": 0.35, "dipole_moment_D": 0.0, "highest_filled_level_eV": -5.58, "orbital_gap_eV": 2.68, "zero_point_energy_kJ_per_mol": 434.2, "entropy_at_298_K_J_per_mol_K": 433, "strongest_harmonic_infrared_bands_[cm⁻¹,km/mol]": [[749, 130], [794, 65], [850, 70], [1073, 55], [1377, 115]], "atoms_Å": "Cu 0.000 0.000 0.000; C 0.051 1.902 -1.099; C -1.185 1.468 -1.677; C -0.963 0.262 -2.319; C 0.416 -0.084 -2.158; C 1.062 0.974 -1.465; H 0.210 2.826 -0.564; H -2.132 1.974 -1.572; H -1.705 -0.349 -2.810; H 0.905 -0.951 -2.577; H 2.119 1.064 -1.269; C -0.043 -1.902 1.098; C -1.056 -0.978 1.465; C -0.413 0.082 2.159; C 0.967 -0.262 2.321; C 1.191 -1.467 1.677; H -0.200 -2.826 0.562; H -2.113 -1.070 1.270; H -0.904 0.947 2.578; H 1.707 0.350 2.812; H 2.140 -1.970 1.571"}}, {"species": "CuCp", "name": "(cyclopentadienyl)copper", "formula": "C5H5Cu", "spin": "singlet", "spins_tried": ["singlet", "triplet"], "starts_relaxed": {"by the learned potential": 30, "by DFT, until clearly higher": 2}, "in_PBE0-D3(BJ)": {"bonds_to_the_centre": [{"ligand": "Cp", "count": 1, "binds": "by 5 of its 5 possible donor atoms", "distances_Å": {"Cu–C": [2.158, 2.158, 2.158, 2.159, 2.159]}, "sum_of_those_bonds'_orders": 0.66, "ligand's_intrinsic_charge_e": -0.9}], "centre's_charge_e": {"intrinsic": 0.89, "Bader": 0.54}, "dipole_moment_D": 2.35, "highest_filled_level_eV": -5.68, "orbital_gap_eV": 3.53, "zero_point_energy_kJ_per_mol": 216.4, "entropy_at_298_K_J_per_mol_K": 303, "strongest_harmonic_infrared_bands_[cm⁻¹,km/mol]": [[305, 9], [762, 11], [784, 159], [1019, 61], [3254, 8]], "atoms_Å": "Cu 0.000 0.000 0.000; C 1.941 -0.126 0.936; C 1.049 -1.031 1.579; C 0.610 -1.978 0.611; C 1.230 -1.658 -0.630; C 2.053 -0.514 -0.429; H 2.477 0.681 1.412; H 0.791 -1.030 2.627; H -0.038 -2.820 0.797; H 1.134 -2.216 -1.549; H 2.689 -0.052 -1.169"}}, {"species": "Cp", "name": "cyclopentadienyl radical", "formula": "C5H5", "smiles": "[CH]1C=CC=C1", "spin": "doublet", "⟨S²⟩_in_ωB97M-V": 0.767}], "notes_on_the_results": {"doubts": ["CCSD(T) is unsure for CuCp2, whose T1 diagnostic is 0.045."]}, "run_times": ["search over shapes, conformers and spins, with the learned potential OrbMol-v2, 3 runs (10 to 21 atoms): 20 to 176 s each on 4 vCPUs (AMD EPYC).", "PBE0-D3(BJ) relaxations and vibrations, in our DFT code (21 atoms): 495 s on 8 vCPUs (AMD EPYC).", "single points in four functionals, with PBE0's charges and bond orders, in our DFT code (21 atoms): 372 s on 8 vCPUs (AMD EPYC).", "PBE0-D3(BJ) relaxations and vibrations, in our DFT code, 2 runs (10 to 11 atoms): 28 to 204 s each on 4 vCPUs (AMD EPYC).", "single points in four functionals, with PBE0's charges and bond orders, in our DFT code, 2 runs (10 to 11 atoms): 54 to 638 s each on 4 vCPUs (AMD EPYC).", "CCSD(T) in a triple-zeta basis, and MP2 in a quadruple-zeta one, in our DFT code (21 atoms): 105 s on one H200.", "CCSD(T) in a triple-zeta basis, and MP2 in a quadruple-zeta one, in our DFT code (11 atoms): 72 s on 16 vCPUs (AMD EPYC).", "CCSD(T) in a triple-zeta basis, and MP2 in a quadruple-zeta one, in our DFT code (10 atoms): 66 s on 8 vCPUs (AMD EPYC).", "PBE0-D3(BJ) single points of the two unrelaxed fragments, in our DFT code (11 atoms): 24 s on 8 vCPUs (AMD EPYC)."]}